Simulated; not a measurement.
{"formula": "ZnGa3ON3", "space_group": "P1", "property": "plasma frequency and Fermi velocity", "method": {"name": "r²SCAN", "program": "The DFT code and BoltzTraP2 26.3.1", "known_error": "In our tests on 28 metals, its plasma frequencies missed the measured ones by 13% in the median and were mostly too high, most of all in the magnets Fe and FeSn, at 1.7 and 2.6 times the measured."}, "caution": "Some of these results are doubtful; see the notes after them.", "structure": {"cell": {"a": 6.416, "b": 6.419, "c": 10.4, "alpha": 90.01, "beta": 90.01, "gamma": 119.99}, "sites": [["Zn", "1a", 0, 0, 0], ["Zn", "1a", 0.0006, 0.4997, 0.0031], ["Zn", "1a", 0.1775, 0.8383, 0.7593], ["Zn", "1a", 0.6574, 0.8277, 0.7571], ["Ga", "1a", 0.0057, 0.01, 0.4845], ["Ga", "1a", 0.1679, 0.8331, 0.2332], ["Ga", "1a", 0.1686, 0.3346, 0.2336], ["Ga", "1a", 0.1763, 0.3361, 0.7429], ["Ga", "1a", 0.4975, 0.4923, 0.4859], ["Ga", "1a", 0.4978, 0.497, 0.9951], ["Ga", "1a", 0.5011, 0.0013, 0.9938], ["Ga", "1a", 0.5058, 0.0098, 0.4855], ["Ga", "1a", 0.6576, 0.326, 0.7445], ["Ga", "1a", 0.6659, 0.8318, 0.2355], ["Ga", "1a", 0.667, 0.3339, 0.2362], ["Ga", "1a", 0.9961, 0.4918, 0.4857], ["O", "1a", 0.005, 0.0114, 0.7873], ["O", "1a", 0.1671, 0.834, 0.5434], ["O", "1a", 0.6687, 0.8345, 0.5417], ["O", "1a", 0.9949, 0.4873, 0.7872], ["N", "1a", 0.0003, 0.9994, 0.3029], ["N", "1a", 0.0009, 0.5006, 0.303], ["N", "1a", 0.1688, 0.3358, 0.5532], ["N", "1a", 0.1747, 0.3365, 0.0526], ["N", "1a", 0.1763, 0.8382, 0.0516], ["N", "1a", 0.4976, 0.4904, 0.8035], ["N", "1a", 0.5011, 0.5006, 0.3037], ["N", "1a", 0.5006, 0.9995, 0.3041], ["N", "1a", 0.5099, 0.0111, 0.805], ["N", "1a", 0.6583, 0.8279, 0.0526], ["N", "1a", 0.6595, 0.3299, 0.0539], ["N", "1a", 0.6684, 0.3353, 0.5536]], "relaxed_in": "r²SCAN", "starting_structure": "a calculated one from the Open Quantum Materials Database"}, "values": {"plasma_frequency_eV": null, "rms_fermi_velocity_1e5_m_per_s": null, "resistivity_times_mean_free_path_1e-16_ohm_m2": null}, "ground_state": {"method": "r²SCAN", "program": "dft", "energy_above_hull_meV_per_atom": 82, "magnetic_order": "none"}, "notes_on_the_results": {"notes": ["BoltzTraP2 interpolated the bands from 901 irreducible k-points. The sums over the Fermi surface are at 300 K, without spin–orbit coupling. The plasma frequency is Drude's, unscreened. All electrons are taken to have one mean free path λ, which isn't calculated. Correlations that make electrons heavier are left out. The figures below failed a check, so they are only a guide, and aren't given as values.", "The plasma frequency is 0.29 eV along b, 0.22 normal to the bc plane and 0.18 along c, with a root mean square of 0.23. The root-mean-square velocity is 2.53 × 10⁵ m/s. On their own k-mesh, these sums have 0.004 states per eV and atom at the Fermi level.", "The resistivity times λ is 1700 × 10⁻¹⁶ Ω m² along b, 3200 normal to the bc plane and 5500 along c, with a harmonic mean of 2700. A product of over 999 isn't given as a value, since it is only rough, and the k-mesh's noise can make it far too low.", "With under 0.02 states per eV and atom at the Fermi level the sums are unsure, since the k-meshes may miss or misjudge such small pockets of carriers. The valence and conduction bands overlap by next to nothing, if at all, so the number of carriers depends strongly on the temperature.", "A plasma frequency under 0.2 eV may be mostly the k-mesh's noise.", "The remaining notes are on the crystal's structure and ground state.", "The ground state's bands, in r²SCAN, touch or overlap only slightly, and that functional can close a real gap."]}, "run_times": {"this_property": ["r²SCAN single point with band energies, 5 runs (32 atoms, 120 k-points): from 59 s (bands at 114 k-points) to 5.2 min (bands at 901 k-points) on 16 vCPUs (AMD EPYC), summing to 12 min.", "BoltzTraP2, band interpolation and Boltzmann transport, 3 runs (32 atoms, 3 bands): from 3 s (114 irreducible k-points) to 4 s (901 irreducible k-points) on 4 vCPUs (AMD EPYC), summing to 10 s.", "Together these used 3.3 vCPU-hours."]}}